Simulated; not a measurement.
{"property": "XPS core-level shifts at a defect", "host": "4H-SiC", "formula": "SiC", "space_group": "P6_3mc", "defect": "As on a site of Si next to a vacancy of C", "symbol": "As_Si–v_C(+1)", "charge": 1, "series": ["Core-level shifts of As in 4H-SiC", "Core-level shifts of the host's atoms around a guest on a site of Si next to a vacancy of C in 4H-SiC"], "method": "Every value is calculated by DFT, and not measured, in the plane-wave PAW program VASP 6.6.1. The cell has 160 sites, on a lattice from r²SCAN in our DFT code, with one mean-value k-point, a cutoff of 410 eV and the PAW files As_GW, C and Si_GW. The start is the lowest state of this charge in an earlier search of many sites, shapes and spins, in r²SCAN and HSE06. Its relaxation is in the meta-GGA r²SCAN, as a closed shell. That state's bonds, charges and core levels are used to choose at most three atoms, within 5.5 Å of the defect. On that structure, r²SCAN, the screened hybrid HSE06 and the GGA PBEsol give each one's binding energy as the difference of two total energies (ΔSCF), without and with a whole core hole. Its electron leaves the cell, the valence electrons relax, and the atoms and the other core electrons are held. The hole has no spin, and there is no spin–orbit coupling. Such an energy holds a constant of the PAW file, so only its shift is given, from a reference in the same supercell. Our own code aligns each cell with the perfect one by its far atoms' core levels, and takes out the potential of a charged defect's images, as Kumagai and Oba's point charges (Phys. Rev. B 89, 195205) in the crystal's calculated static permittivity. Bader charges are from critic2, with the smooth valence density summed in the whole density's basins, so they can differ from all-electron ones. The warm-ups start from neutral atoms' density, which in a charged cell draws a harmless warning from VASP's mixer (BRMIX).", "definitions": "A positive shift is to a higher binding energy. It's that between two peaks of one sample, with one Fermi level, in the limit of few defects. A defect that moves the Fermi level also moves all the peaks together, which isn't counted. A charged defect's own potential is counted, with no screening by free carriers or by a nearby defect of the other sign. The initial-state part is from the Kohn–Sham core level in the ground state, and the screening part is the rest, which is negative where the electrons screen the hole better than at the reference. The final state is the one that an SCF with a closed shell reached, and there are no satellites, widths or intensities. Few atoms lie beside a dilute defect, so a shift doesn't show that its peak could be seen. A small v is a vacancy.", "lab_check": "This method missed its lab check, whose mark was a mean miss of 25%. On 36 shifts of a host's atom with one or two known bonds changed, r²SCAN's mean miss was 0.63 eV, or 56% of the measured shifts' mean size (59% in HSE06 and 52% in PBEsol). Of the 34 that were measured at 0.3 eV or more, it gave 33 the right sign and 1 almost no shift, but it gave the smaller shift of Si–H in silicon the wrong sign. All are lines of O, C, Si, Ge or As, so no metal's line was checked, and none was measured at a lone defect in a bulk crystal. They are of the same bond at a surface, at an interface or in a film, where its strain, screening and charge differ. Our shift was too large in 13 of the 14 where our defect was charged (mostly O–H), and too small in 15 of the 22 where it was neutral. On 6 shifts between two forms of a guest, mostly in heavily doped or implanted samples, r²SCAN's mean miss was 2.55 eV (89%), with every sign right. Most of that miss is from two shifts in SiO₂ between forms of opposite charge, which it made about 2.5 times too large.", "known_error": "In our tests in r²SCAN, a cell about twice as large moved 35 shifts at 16 charged defects by a mean 0.02 eV (1.5% of their mean size) and at most 0.08, and 12 shifts at 6 neutral ones by a mean 0.04 eV (6%) and at most 0.15, at a deep defect in silicon. A cutoff of 600 eV with harder PAW files for the light elements moved 20 shifts by a mean 0.01 eV (0.7%). Like atoms' core levels in the perfect cells differ by up to 0.04 eV, and mostly by under 0.01, so a shift of under 0.1 eV means little. Searching 61 defects again, with three times the random moves, found a lower state at 7 of their 183 stable charges (4%).", "notes": ["Any electrons in the empty site are counted in its neighbours' Bader charges, and can be shared out unevenly among like atoms, so only their sum is reliable.", "This PAW file for As freezes the shallow 3d shell that holds the hole, which can put its shifts off, above all beside O or F. ", "In our tests on a few gas molecules, the frozen core of this PAW file for Si made Si 2p shifts about 10% larger than all-electron ΔSCF's in PySCF with bonds to F or Cl, and about 20% with bonds to O."], "lines": [{"line": "As 3d", "atom": "As1", "which": "the defect's own As", "neighbours_in_r²SCAN": "3 C at 1.97 Å", "Bader_charge_in_r²SCAN_e": 0.7, "against": "the line of As_Si(+1) in the same crystal", "shift_eV": {"r²SCAN": -1.52, "HSE06": -1.51, "PBEsol": -1.38}, "agreement_between_methods": "The three methods agree on the sign. They span 0.14 eV, or 10% of their mean size.", "parts_in_r²SCAN_eV": {"initial_state": -1.56, "screening": 0.04}, "alignment_and_images_included_in_r²SCAN_eV": -0.06, "reference_sites_in_r²SCAN": [{"neighbours": "4 C at 1.92 Å", "Bader_charge_e": 1.34}], "shift_in_r²SCAN_in_a_cell_of_320_sites_eV": -1.51}, {"line": "C 1s", "atom": "C7", "which": "the C whose bonds the defect changes most, or one of several such, which is on or near a site of its own, 2.0 Å from the nearest part of the defect", "neighbours_in_r²SCAN": "3 Si at 1.86 to 1.88 Å and 1 As at 1.97 Å", "Bader_charge_in_r²SCAN_e": -2.3, "against": "the line of C on the same kind of site in the perfect crystal", "shift_eV": {"r²SCAN": 0.55, "HSE06": 0.57, "PBEsol": 0.54}, "shift_from_the_mean_line_of_all_its_sites_eV": {"r²SCAN": 0.57, "HSE06": 0.59, "PBEsol": 0.56}, "agreement_between_methods": "The three methods agree on the sign. They span 0.03 eV, or 5% of their mean size.", "parts_in_r²SCAN_eV": {"initial_state": 0.75, "screening": -0.2}, "alignment_and_images_included_in_r²SCAN_eV": 0.27, "reference_sites_in_r²SCAN": [{"share": 0.5, "neighbours": "4 Si at 1.88 to 1.90 Å", "Bader_charge_e": -2.73, "shift_from_the_mean_eV": -0.03}, {"is_this_atom's": true, "share": 0.5, "neighbours": "4 Si at 1.89 Å", "Bader_charge_e": -2.73, "shift_from_the_mean_eV": 0.03}], "shift_in_r²SCAN_in_a_cell_of_320_sites_eV": 0.55}, {"line": "Si 2p", "atom": "Si3", "which": "the Si whose bonds the defect changes most, or one of several such, which is on or near a site of its own, 1.9 Å from the nearest part of the defect", "neighbours_in_r²SCAN": "3 C at 1.85 to 1.89 Å", "Bader_charge_in_r²SCAN_e": 2.16, "against": "the line of Si on the same kind of site in the perfect crystal", "shift_eV": {"r²SCAN": 0.22, "HSE06": 0.31, "PBEsol": 0.27}, "shift_from_the_mean_line_of_all_its_sites_eV": {"r²SCAN": 0.2, "HSE06": 0.29, "PBEsol": 0.25}, "agreement_between_methods": "The three methods agree on the sign. They span 0.09 eV, or 34% of their mean size.", "parts_in_r²SCAN_eV": {"initial_state": 0.89, "screening": -0.67}, "alignment_and_images_included_in_r²SCAN_eV": 0.28, "reference_sites_in_r²SCAN": [{"is_this_atom's": true, "share": 0.5, "neighbours": "4 C at 1.88 to 1.89 Å", "Bader_charge_e": 2.74, "shift_from_the_mean_eV": -0.02}, {"share": 0.5, "neighbours": "4 C at 1.89 to 1.90 Å", "Bader_charge_e": 2.73, "shift_from_the_mean_eV": 0.02}], "shift_in_r²SCAN_in_a_cell_of_320_sites_eV": 0.21}], "structure_in_r²SCAN": {"shape": "One As lies on a 4-fold site of Si, with 3 C at 1.97 Å. A 4-fold site of C is empty, 1.87 Å from the As. The empty site of C is of kind 1 of 2, which has 4 Si at 1.88 to 1.90 Å in the perfect crystal. The site of Si that holds As is of kind 2 of 2, which has 4 C at 1.89 to 1.90 Å in the perfect crystal.", "largest_force_eV_per_Å": 0.02, "triplet_above_the_closed_shell_at_this_structure_and_k_point_eV": 1.16, "nearest_and_most_shifted_atoms": {"columns": "atom, x, y and z (Å from the defect's middle), Bader charge (e), and initial-state shift (eV; As 3d, C 1s and Si 2p) from its own site in the perfect crystal, or for one of the defect's own atoms from its reference", "rows": ["As1 -0.001 -0.001 -0.935 +0.70 -1.56", "Si2 -1.522 -0.879 1.655 +2.16 +0.91", "Si3 1.529 -0.885 1.660 +2.16 +0.89", "Si4 0.000 1.769 1.658 +2.16 +0.91", "C5 -1.584 -0.915 -1.673 -2.30 +0.75", "C6 1.585 -0.914 -1.669 -2.30 +0.75", "C7 0.001 1.829 -1.670 -2.30 +0.75", "C8 -3.018 0.006 0.930 -2.68 +0.72", "C9 3.022 0.005 0.935 -2.68 +0.72", "C10 1.516 2.615 0.932 -2.68 +0.71", "C11 -1.505 -2.618 0.932 -2.68 +0.71", "C12 -1.514 2.622 0.931 -2.67 +0.76", "C13 1.510 -2.625 0.931 -2.67 +0.75", "Si14 -1.537 -2.662 -0.974 +2.73 +0.35", "Si15 -3.074 0.000 -0.976 +2.73 +0.35", "Si16 1.540 -2.663 -0.973 +2.73 +0.35"]}, "references": {"As_Si(+1)": "One As lies on a 4-fold site of Si, with 4 C at 1.92 Å. The site of Si that holds As is of kind 1 of 2, which has 4 C at 1.88 to 1.89 Å in the perfect crystal."}, "primitive_cell_Å": ["3.0779 0.0000 0.0000", "-1.5390 2.6655 0.0000", "0.0000 0.0000 10.0772"], "supercell_matrix": [[0, 4, 0], [2, -1, -1], [-5, -2, 0]], "nearest_image_Å": 12.3}, "run_times": ["r²SCAN relaxation in VASP, with core levels and a triplet's single point, 2 runs (159 to 160 atoms): 275 to 716 s each on 16 vCPUs (AMD EPYC).", "r²SCAN relaxation of the perfect cell in VASP, with core levels and Bader charges (160 atoms): 369 s on 16 vCPUs (AMD EPYC).", "r²SCAN single point in VASP, and its Bader charges in critic2, 3 runs (159 to 160 atoms): 136 to 277 s each on 16 vCPUs (AMD EPYC).", "r²SCAN single points without a core hole and with each, in VASP, from a semilocal warm-up, 4 runs (159 to 160 atoms): 379 to 752 s each on 16 vCPUs (AMD EPYC).", "HSE06 single point without a core hole, in VASP, from a semilocal warm-up, 3 runs (159 to 160 atoms): 331 to 651 s each on 16 vCPUs (AMD EPYC, Intel Xeon).", "HSE06 single point with a core hole, in VASP, from a semilocal warm-up, 8 runs (159 to 160 atoms): 397 to 755 s each on 16 vCPUs (AMD EPYC, Intel Xeon).", "PBEsol single points without a core hole and with each, in VASP, from a semilocal warm-up, 4 runs (159 to 160 atoms): 191 to 450 s each on 16 vCPUs (AMD EPYC, Intel Xeon).", "PBEsol single point without a core hole, in VASP, from a semilocal warm-up (160 atoms): 72 s on 16 vCPUs (AMD EPYC).", "r²SCAN relaxation in VASP, with core levels and a triplet's single point, 2 runs (319 to 320 atoms): 1,021 to 1,673 s each on 32 vCPUs (AMD EPYC).", "r²SCAN relaxation of the perfect cell in VASP, with core levels (320 atoms): 300 s on 32 vCPUs (Intel Xeon).", "r²SCAN single points without a core hole and with each, in VASP, from a semilocal warm-up, 4 runs (319 to 320 atoms): 917 to 3,267 s each on 32 vCPUs (AMD EPYC)."]}